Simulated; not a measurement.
{"formula": "Cu2WS4", "space_group": "I-42m", "property": "band gap under pressure", "method": {"name": "r²SCAN+rVV10, from cells of slightly less and more volume with the shape and atoms relaxed, at 0 K", "program": "dft", "known_error": "In our tests of r²SCAN on nine mostly stiff crystals without moments, the gap's dE/d ln V was on average 1.0 eV from the measured one and its dE/dP 7 meV per GPa, though a soft crystal's error per GPa can be many times that."}, "notes": ["Its molecules, chains or layers are only weakly bound to one another, so the modulus, and any slope per GPa, is rough.", "The slopes leave out spin–orbit coupling, which can change them.", "The remaining notes are on the crystal's structure and ground state.", "r²SCAN+rVV10 puts Cu's and Ag's filled d levels too high, so such a compound's gap is typically 0.6 to 1.1 eV too narrow, and can close."], "values": {"gap_slope_with_pressure_meV_per_GPa": -83.7, "gap_slope_with_log_volume_eV": 2.06, "least_direct_gap_slope_with_log_volume_eV": 1.43, "hydrostatic_bulk_modulus_GPa": 24.6}, "structure": {"cell": {"a": 5.393, "c": 10.119}, "sites": [["Cu", "4c", 0, 0.5, 0], ["W", "2a", 0, 0, 0], ["S", "8i", 0.239, 0.239, 0.1274]], "relaxed_in": "r²SCAN+rVV10", "starting_structure": "a measured one from the Crystallography Open Database"}, "ground_state": {"method": "r²SCAN+rVV10", "program": "dft", "energy_above_hull_meV_per_atom": 39, "band_gap_eV": 1.61, "band_gap_with_spin_orbit_eV": 1.59, "magnetic_order": "none"}, "notes_on_the_results": {"notes": ["With 2% less and more volume (steps of 0.02 in ln V), and the shape and atoms relaxed, the pressure changes by +0.54 and −0.44 GPa, which is a bulk modulus of 24.6 GPa. Each 1% of volume changes a by 0.11% and c by 0.79%.", "The r²SCAN+rVV10 gap changes by −43 meV when squeezed and by +39 meV when stretched, so dE/d ln V is 2.06 eV and dE/dP is −83.7 meV per GPa.", "The least direct gap changes by −29 meV when squeezed and by +29 meV when stretched, so its dE/d ln V is 1.43 eV and its dE/dP is −58.4 meV per GPa."]}, "run_times": {"this_property": ["r²SCAN+rVV10 relaxation in a fixed cell, 5 runs (7 atoms, 245 k-points): from 10 s (1 step) to 18 s (3 steps) on 4 vCPUs (AMD EPYC), summing to 72 s.", "r²SCAN+rVV10 single point with band energies, 3 runs (7 atoms, 75 k-points, bands at 42 k-points): 9 to 10 s each on 4 vCPUs (AMD EPYC), summing to 28 s.", "Together these used 6.7 vCPU-minutes."]}}